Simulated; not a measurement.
{"formula": "NiGeF6", "space_group": "R-3", "property": "altermagnetism and spin splitting", "method": {"name": "r²SCAN+U (U = 2.4 eV on Ni)", "program": "dft", "known_error": "Its classing of a given order agreed with a second analysis for all 137 antiferromagnets in our tests, so it is as sure as the calculated order and structure."}, "notes": ["The remaining notes are on the crystal's structure and ground state.", "In our tests on five chlorides and bromides, the gap in r²SCAN with a U was up to 1.5 eV too narrow. We have tested no fluoride, whose gap may be several eV too narrow.", "r²SCAN+U can choose the wrong magnetic order, or give one to a crystal that really has none."], "values": {"is_altermagnet": false, "largest_spin_moment_within_a_sphere_μB": 1.77}, "structure": {"cell": {"a": 4.914, "c": 13.203}, "sites": [["Ni", "3a", 0, 0, 0], ["Ge", "3b", 0, 0, 0.5], ["F", "18f", 0.0212, 0.382, 0.2454]], "relaxed_in": "r²SCAN+U (U = 2.4 eV on Ni)", "starting_structure": "a calculated one, made by putting other elements into a structure from the Materials Project or the Crystallography Open Database and relaxing it with the learned potential PET-OMat"}, "ground_state": {"method": "r²SCAN+U", "program": "dft", "energy_above_hull_meV_per_atom": 0, "magnetic_order": "antiferromagnetic"}, "notes_on_the_results": {"notes": ["In the calculated order, spins are parallel out to 4.91 Å, and opposed in all of the Ni–Ni pairs at 5.24 Å and in all at 7.18 Å. The real crystal's pattern can be another.", "It isn't an altermagnet, since a translation takes one spin's atoms to the other's, which makes the two spins' bands the same at every k-point. None of the orders that were searched is one."]}}